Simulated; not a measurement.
{"formula": "La6Si2Te3S", "space_group": "C2/m", "property": "orbital make-up of the electronic states", "method": {"name": "r²SCAN+rVV10, with Löwdin's projections of the states", "program": "our DFT code", "known_error": "In our tests on 61 crystals, our DFT code and VASP agreed within 0.05 eV on a centre and 1 point on a share nine times in ten, but another choice of orbitals often changes a share by 10 to 60% of itself, and typically moves a centre by 0.1 eV, or by 0.3 for an early metal's d and 0.7 for a metal's p."}, "notes": ["Our DFT code projects the states on free atoms' orbitals, made orthogonal by Löwdin's method, and our own script averages over energy, so counts and shares are approximate.", "A shell's centre is the mean energy of the middle 80% of its filled states, over all its element's atoms, and its marks are the means around their 10% and 90% points. Its count includes its share of the bonds, so a formally empty shell has one too.", "Energies are from the Fermi level, and states are counted down to −12 eV, or −17 for La 5d, Si 3p, Te 5s, Te 5p and S 3p. A shell may have gaps between its marks, so its centre is a mean and needn't be a level. Weight in a distant band can pull a mark far out, and the centre too.", "Densities of states are of both spins, and are converged to about 5%, except beside narrow peaks and in dips. Those at the Fermi level are averaged over about 0.1 eV, so beside a steep edge they take in its tail.", "The rest of the states lies in shells that aren't named, such as most elements' outer s, or in no orbital, as between the atoms. Most metals' empty p shells aren't projected on, so their neighbours' counts and shares take in part of that weight.", "The d shell of La is wide enough to take in part of the neighbours' states, so its weight in the filled states and at the Fermi level can be too high.", "The f shell of La is empty in the free atom, so its count is mixed in from other states, and its weight in the filled states and at the Fermi level depends much on the projection.", "These states are calculated without spin–orbit coupling, which would split Te 5p."], "values": {"filled_shells": {"La 5d": {"electrons_per_atom": 2.0, "centre_eV": -2.63, "lower_mark_eV": null, "upper_mark_eV": -0.6}, "La 4f": {"electrons_per_atom": 0.2, "centre_eV": -1.98, "lower_mark_eV": -4.7, "upper_mark_eV": -0.3}, "Si 3p": {"electrons_per_atom": 3.0, "centre_eV": -1.32, "lower_mark_eV": -2.0, "upper_mark_eV": -1.0}, "Te 5s": {"electrons_per_atom": 1.6, "centre_eV": -11.75, "lower_mark_eV": -11.9, "upper_mark_eV": -11.7}, "Te 5p": {"electrons_per_atom": 4.4, "centre_eV": -3.46, "lower_mark_eV": -4.3, "upper_mark_eV": -2.6}, "S 3p": {"electrons_per_atom": 4.6, "centre_eV": -4.4, "lower_mark_eV": -4.8, "upper_mark_eV": -3.5}}, "states_at_the_fermi_level_per_eV_per_atom": 0.39, "mean_states_per_eV_per_atom_in_ranges_from_the_fermi_level": {"−1.5 to 0 eV": 0.61, "−0.3 to 0 eV": 0.32, "0 to 0.3 eV": 0.41, "0 to 1.5 eV": 0.78}, "shares_at_the_fermi_level_percent": {"La 5d": 75, "La 4f": 10, "Si 3p": 5, "Te 5p": 4, "S 3p": 1, "the rest": 4}, "states_at_the_fermi_level_per_eV_per_atom_of_its_element": {"La 5d": 0.59, "La 4f": 0.076, "Si 3p": 0.13, "Te 5s": 0.002, "Te 5p": 0.07, "S 3p": 0.035}}, "structure": {"cell": {"a": 19.575, "b": 4.419, "c": 8.999, "beta": 105.12}, "sites": [["La", "4i", 0.1613, 0, 0.599], ["La", "4i", 0.1725, 0, 0.0683], ["La", "4i", 0.4927, 0, 0.2643], ["Si", "4i", 0.3357, 0, 0.1713], ["Te", "2a", 0, 0, 0], ["Te", "4i", 0.3343, 0, 0.6662], ["S", "2c", 0, 0, 0.5]], "relaxed_in": "r²SCAN+rVV10", "starting_structure": "a calculated one from the Alexandria database"}, "ground_state": {"method": "r²SCAN+rVV10", "program": "our DFT code", "energy_above_hull_meV_per_atom": 19, "magnetic_order": "none"}, "notes_on_the_results": {"notes": ["Part of La 5d lies far down, among the s bands, which pull its lower mark down to −7.4 eV, so that isn't given as a value.", "Within 1.5 eV of the Fermi level the density of states, per eV and atom and averaged over about 0.1 eV, is highest (2.16) at the upper end of that range. Within 1.5 eV of the Fermi level it is lowest (0.091) at −0.70 eV."]}, "run_times": {"this_property": ["Our DFT code, r²SCAN+rVV10 single point with density of states (12 atoms, 256 k-points, 1,800-point k-mesh for the density of states): 1.8 min on 16 vCPUs (AMD EPYC)."]}}